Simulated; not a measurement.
{"formula": "AuTi4N3", "space_group": "P6_3/mmc", "property": "orbital make-up of the electronic states", "method": {"name": "r²SCAN, with Löwdin's projections of the states", "program": "our DFT code", "known_error": "In our tests on 61 crystals, our DFT code and VASP agreed within 0.05 eV on a centre and 1 point on a share nine times in ten, but another choice of orbitals often changes a share by 10 to 60% of itself, and typically moves a centre by 0.1 eV, or by 0.3 for an early metal's d and 0.7 for a metal's p."}, "notes": ["Our DFT code projects the states on free atoms' orbitals, made orthogonal by Löwdin's method, and our own script averages over energy, so counts and shares are approximate.", "A shell's centre is the mean energy of the middle 80% of its filled states, over all its element's atoms, and its marks are the means around their 10% and 90% points. Its count includes its share of the bonds, so a formally empty shell has one too.", "What a shell has below the lowest energy that is counted, as in the 2s bands of N, O and F, is left out, so its count can be short.", "Energies are from the Fermi level, and states are counted down to −12 eV. A shell may have gaps between its marks, so its centre is a mean and needn't be a level. Weight in a distant band can pull a mark far out, and the centre too.", "Densities of states are of both spins, and are converged to about 5%, except beside narrow peaks and in dips. Those at the Fermi level are averaged over about 0.1 eV, so beside a steep edge they take in its tail.", "The rest of the states lies in shells that aren't named, such as most elements' outer s, or in no orbital, as between the atoms. Most metals' empty p shells aren't projected on, so their neighbours' counts and shares take in part of that weight.", "These states are calculated without spin–orbit coupling, which would split Au 5d."], "values": {"filled_shells": {"Au 5d": {"electrons_per_atom": 9.6, "centre_eV": -4.99, "lower_mark_eV": -6.3, "upper_mark_eV": -3.3}, "Ti 3d": {"electrons_per_atom": 2.6, "centre_eV": -3.3, "lower_mark_eV": -6.6, "upper_mark_eV": -0.4}, "N 2p": {"electrons_per_atom": 4.2, "centre_eV": -5.61, "lower_mark_eV": -7.1, "upper_mark_eV": -4.0}}, "states_at_the_fermi_level_per_eV_per_atom": 0.34, "mean_states_per_eV_per_atom_in_ranges_from_the_fermi_level": {"−1.5 to 0 eV": 0.46, "−0.3 to 0 eV": 0.32, "0 to 0.3 eV": 0.48, "0 to 1.5 eV": 0.62}, "shares_at_the_fermi_level_percent": {"Ti 3d": 82, "N 2p": 6, "Au 5d": 4, "the rest": 8}, "states_at_the_fermi_level_per_eV_per_atom_of_its_element": {"Au 5d": 0.11, "Ti 3d": 0.55, "N 2p": 0.051}}, "structure": {"cell": {"a": 3.001, "c": 23.362}, "sites": [["Au", "2c", "1/3", "2/3", 0.25], ["Ti", "4e", 0, 0, 0.1531], ["Ti", "4f", "1/3", "2/3", 0.0533], ["N", "2a", 0, 0, 0], ["N", "4f", "1/3", "2/3", 0.6053]], "relaxed_in": "r²SCAN", "starting_structure": "a calculated one from the Open Quantum Materials Database"}, "ground_state": {"method": "r²SCAN", "program": "our DFT code", "energy_above_hull_meV_per_atom": 23, "magnetic_order": "none"}, "notes_on_the_results": {"notes": ["Within 1.5 eV of the Fermi level the density of states, per eV and atom and averaged over about 0.1 eV, is highest (0.99) at +1.10 eV. Within 1.5 eV of the Fermi level it is lowest (0.28) at −0.10 eV."]}, "run_times": {"this_property": ["Our DFT code, r²SCAN single point with density of states (16 atoms, 588 k-points, 1,875-point k-mesh for the density of states): 23 s on 16 vCPUs (AMD EPYC)."]}}